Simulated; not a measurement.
{"fragment": "Al(CH3)I", "formula": "AlCH3I", "face": "Mo(110)", "about": "Part of a network of reactions for the thermal atomic layer deposition of Mo on itself. The slab was cut from the crystal at rev-vdW-DF2's lattice (a = 3.149 Å), and is 6.7 Å thick, with its lowest 50% of atoms held. In rev-vdW-DF2's tests of this slab with Cl, CO and an adatom, a finer k-mesh than the energies' moved an energy of adsorption by up to 0.03 eV (1.5%), a wider cell (where the site was the same) by 0.02 eV (0.8%), and more held layers by 0.02 eV (0.9%), where the percentages are of those energies' mean size. ", "method": "Plane-wave PAW DFT. rev-vdW-DF2 made the structures and vibrations, from starts that learned potentials proposed, and r²SCAN+rVV10, optB88-vdW and RPBE are single points on those structures. optB88-vdW is close kin to rev-vdW-DF2, so their agreement shows little, and RPBE has no dispersion, so it binds large fragments too weakly. A star marks what is adsorbed. Each fragment is alone in its cell on a clean face, where a film that grows is crowded and rough. Energies are electronic, with no zero-point energy unless they say so. The slab is Mo64, with its lowest 32 atoms held, in a cell of 1.12 nm² by 27.5 Å, with a dipole correction. Its k-mesh is 2×2 shifted for structures and 3×3 for energies, which are extrapolated from a Gaussian smearing of 0.2 eV. Each energy had a search for lower electronic states. rev-vdW-DF2's also tested for a magnet, and the other methods have spin only where it found one. Free molecules and solids were relaxed in rev-vdW-DF2 too, in cells and meshes of their own, and each method has one cutoff for them and the slab. Atoms count as bonded within 1.22 times the sum of their covalent radii plus 0.1 Å, and hollows of different stacking aren't told apart. Wavenumbers are with the slab held still, so by the reduced mass the stretch of a bond to one of its atoms is too low, by up to about half where that atom is much the lighter.", "search": "The learned potential PET-MAD relaxed 112 starts, which were made by docking it at random sites. It then tried 64 changes to the lowest. Another learned potential relaxed 144 more starts. DFT relaxed 5 of the proposed structures.", "known_errors": ["Against 9 binding energies of H, O and small molecules on Ru, Rh and Ir, derived from measurements, the mean absolute error was 0.33 eV (29% of the mean size) in rev-vdW-DF2, 0.49 (43%) in r²SCAN+rVV10, 0.33 (29%) in optB88-vdW and 0.29 (25%) in RPBE. In rev-vdW-DF2, all of them were too strong. RPBE's error is mostly that of NH₃ and two alkanes, which it binds too weakly or not at all. In rev-vdW-DF2, 7 differences between them of over 0.2 eV (0.61 on average) were 25% off, and 100% had the right sign. So rev-vdW-DF2 missed our pass mark (0.2 eV and 25%, with differences under 50% off and 85% right in sign). Trends between faces are barely tested. No measured case had a halogen, a precursor or a large ligand, or was on Mo or a compound.", "In all 26 whole reactions that were checked against tabulated enthalpies (of metal halides, carbonyls and RuO₄), all four methods put the way from the gaseous precursor to the film too far uphill, by a mean 1.6 to 1.9 eV a molecule (47% to 57% of the mean size). Their spread doesn't show this error, and how it's shared among the steps is unknown.", "A random 75 early fragments were searched again, about three times as hard and from another seed. In rev-vdW-DF2 that found a state over 0.1 eV lower (3% of a mean formation energy) in 6 of them, by at most 0.8 eV. The larger ones among them had had about 50 to 65 starts on PET-MAD, where later ones have 112."], "first_starts_that_became_something_else_on_PET-MAD": {"Al(CH3)* + I*": 102, "AlI* + CH3*": 5, "Al* + CH3* + I*": 2}, "formation_energy_eV": {"reaction": "Al(solid) + CH4(g) + HI(g) → Al(CH3)I* + H2(g)", "rev-vdW-DF2": -2.98, "r²SCAN+rVV10": -3.19, "optB88-vdW": -3.07, "RPBE": -2.11, "range": "1.08 eV, 38% of their mean size (0.21 eV without RPBE)", "signs": "agree"}, "in_rev-vdW-DF2": {"bonded": "Al to 3 Mo; I to 3 Mo", "bonds_to_the_slab_Å": {"Al1–Mo(s)": [2.64, 2.69, 2.9], "I6–Mo(s)": [2.8, 2.89, 2.92]}, "own_bonds_Å": {"Al1–C2": 1.97, "C2–H3": 1.1, "C2–H4": 1.1, "C2–H5": 1.1, "Al1–I6": 3.22}, "bader_charge_e": 0.04, "bader_charges_e": {"Al1": 1.16, "C2": -0.73, "H3": 0.01, "H4": 0.01, "H5": 0.01, "I6": -0.42}, "work_function_eV": {"clean": 4.84, "with_it": 4.48}, "d_band_centre_of_the_bonded_atoms_when_clean_eV": -0.21, "largest_move_of_a_slab_atom_Å": 0.11, "wavenumbers_cm-1": "47 60 71 91 95 104 117 125 226 622 624 637 1162 1393 1397 2937 3012 3020", "structure_Å": "Al1 0.00 0.00 2.16; C2 0.12 0.08 4.12; H3 -0.09 1.10 4.45; H4 -0.61 -0.59 4.60; H5 1.12 -0.20 4.47; I6 0.83 -3.11 2.33; Mo(s) 1.31 0.64 -0.04; Mo(s) -0.63 -1.94 0.09; Mo(s) -1.52 0.61 0.02; Mo(s) 2.18 -1.95 0.06; Mo(s) 0.34 -4.58 0.00"}, "doubts": ["Some of these results are doubtful; see the notes after them."], "notes_on_the_results": {"doubts": ["It has a pose 0.29 eV lower in rev-vdW-DF2 that counts as broken, though its Al–I distance is only 3.50 Å, so its energy depends on where a bond is taken to end.", "In DFT 3 of its 5 starts didn't stay whole, and the lowest of those became Al(CH3)* + I*, so this minimum may be a high and short-lived one, whose energy is no guide to how strongly the face binds it."]}, "run_times": ["a search for a fragment's poses with the learned potential PET-MAD (70 atoms): 623 s on 16 vCPUs (Intel Xeon).", "relaxations with a learned potential, and not DFT (70 atoms): 15 s on one shared H100.", "rev-vdW-DF2 relaxation of a slab, 6 runs (64 to 70 atoms): 29 to 304 s each on 16 vCPUs (AMD EPYC).", "rev-vdW-DF2 single point on a slab, with a search for lower electronic states, 3 runs (64 to 70 atoms): 26 to 296 s each on 16 vCPUs (AMD EPYC).", "r²SCAN+rVV10 single point on a slab, with a search for lower electronic states, 2 runs (64 to 70 atoms): 130 to 185 s each on 16 vCPUs (AMD EPYC).", "optB88-vdW single point on a slab, with a search for lower electronic states, 2 runs (64 to 70 atoms): 62 to 106 s each on 16 vCPUs (AMD EPYC, Intel Xeon).", "RPBE single point on a slab, with a search for lower electronic states, 2 runs (64 to 70 atoms): 35 to 45 s each on 16 vCPUs (AMD EPYC).", "rev-vdW-DF2 force constants of an adsorbate by finite differences in the DFT code (70 atoms): 879 s on 16 vCPUs (AMD EPYC)."]}